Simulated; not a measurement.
{"formula": "Ba2Pd6SbTe", "space_group": "C2/m", "property": "Mössbauer parameters", "of": {"nucleus": "121Sb"}, "method": {"name": "r²SCAN", "program": "dft", "known_error": "In our tests its isomer shifts missed 16 measured ones by 0.5 mm/s on average, and its quadrupole couplings missed 83 measured ones of various elements, three of them Sb's, by 10% in the median."}, "notes": ["The parameters are for atoms at rest. Velocities are for the γ ray of 37.13 keV. The coupling is eQVzz, for the ground level's tabulated quadrupole moment Q of −543 mb (Stone, IAEA, INDC(NDS)-0833, 2021).", "The isomer shift is against InSb, from the density at the nucleus by a straight line that is fitted to the measured shifts of 16 sites. In our tests that line put InSb itself at +0.47 mm/s, and not at zero. How well it ranks similar crystals hasn't been tested.", "Spin–orbit coupling is left out, which can move the gradients at and beside Sb and Te. In our tests it moved some heavy elements' by next to nothing, and Bi's in Bi₂Se₃ by over half."], "values": {"sites": {"Sb": {"isomer_shift_mm_per_s": 2.48, "quadrupole_coupling_mm_per_s": -2.52, "Vzz_1e21_V_per_m2": 5.75, "asymmetry": 0.39, "Vzz_axis": "at 90° to its shortest bond (to Pd)"}}}, "structure": {"cell": {"a": 12.878, "b": 5.727, "c": 8.758, "beta": 131.87}, "sites": [["Ba", "4i", 0.2487, 0, 0.7108], ["Pd", "4i", 0.2491, 0, 0.1062], ["Pd", "8j", 0.0207, 0.2506, 0.7736], ["Sb", "2a", 0, 0, 0], ["Te", "2d", 0, 0.5, 0.5]], "relaxed_in": "r²SCAN", "starting_structure": "a calculated one from the Alexandria database"}, "ground_state": {"method": "r²SCAN", "program": "dft", "energy_above_hull_meV_per_atom": 106, "magnetic_order": "none"}, "notes_on_the_results": {"notes": ["By Löwdin's projections, Sb's valence shell holds 1.45 s and 3.57 p electrons, of which the p orbital along the axis of Vzz holds 1.19 electrons, and the two across it 1.19 each on average. These counts move charge from anions to cations, so they compare only between sites with like neighbours, and to about 0.03 electron. In our tests an imbalance of under 0.2 electron followed the gradient poorly. In a few test crystals an s electron was worth about −19 mm/s of shift, and a p electron +1."]}, "run_times": {"this_property": ["r²SCAN single point with electric field gradients, 2 runs (10 atoms): 17 s (864 k-points) and 25 s (1,792 k-points) on 16 vCPUs (AMD EPYC).", "r²SCAN single point (10 atoms, 360 k-points): 43 s on 16 vCPUs (Intel Xeon).", "Together these used 23 vCPU-minutes."]}}